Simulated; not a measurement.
{"series": "on α-cristobalite SiO₂(101) with 4.9 single silanols per nm²: first a precursor of Si binds at O–H and loses NMe₂ as HNMe₂; and in this step H₂O replaces the grafted group's NMe₂ with OH, releasing HNMe₂", "what_changes": "the rest of the precursor", "about": "These values are gathered from the members' own records, and the series may have further members that aren't given here. A pair of members is compared in the methods that have both. The methods disagree on it if two put it in opposite orders, each by more than any stated margin, and it's otherwise too close to tell if one is within that margin. Signs are counted likewise. A percentage is null where the mean size is within the margin. Agreement between methods doesn't show that they're right.", "quantities": [{"quantity": "the barrier from the lowest earlier minimum on the surface to the saddle, in eV", "methods_and_checks": ["Plane-wave PAW DFT on slabs in the DFT code, with no zero-point terms. A learned potential proposed the structures, r²SCAN+rVV10 converged them, and any other method is a single point on those. This sort of step missed our check against measurements. Against 4 measured apparent activation energies, of silanes with silica's OH and of water with Al–CH₃, with zero-point terms added, r²SCAN+rVV10 was off by 0.27 eV on average (31% of their mean size), and too low in 2. On the same structures the error was 0.26 eV (30%) in HSE06-D3(BJ), 0.28 eV (33%) in rev-vdW-DF2, 0.48 eV (56%) in RPBE. Of 5 differences over 0.3 eV between those cases, r²SCAN+rVV10 had the right sign in 3, and was off by 0.45 eV (55%) on average. One reference was measured in supercritical CO₂, and one is our slope through two measured rates. No barrier of a metal precursor, or on a nitride, was checked. As a rough test of energies, one molecule's ligand exchanges in r²SCAN+rVV10 released this share of a whole cycle's measured heat, which includes the film's condensation: 72% for Al₂O₃. RPBE has no dispersion term, so can put a state that dispersion binds, as it does a large adsorbed molecule, far too high. The methods' agreement is therefore also counted without it. A value “on a cluster” is a hybrid's on the slab, corrected to the named method on a cluster that is cut from it, and so isn't independent of that hybrid's."], "members": [{"member": "SiH(NMe₂)₃", "note": "Its own record lists a doubt.", "r²SCAN+rVV10": 0.84, "CCSD(T) on a cluster": 0.97, "HSE06-D3(BJ)": 1.0, "rev-vdW-DF2": 0.88, "RPBE": 1.17, "ωB97M-V": 0.92}, {"member": "SiMe₂(NMe₂)₂", "note": "Its own record lists a doubt.", "r²SCAN+rVV10": 0.89, "CCSD(T) on a cluster": 1.0, "HSE06-D3(BJ)": 1.04, "rev-vdW-DF2": 0.9, "RPBE": 1.06, "ωB97M-V": 0.96}], "agreement": {"margin": 0.03, "all methods but CCSD(T) on a cluster and RPBE": {"on_each_member's_sign": {"agree": 2, "disagree": 0}, "on_each_pair's_order": {"agree": 0, "disagree": 0, "too_close_to_tell": 1}}, "all methods": {"on_each_member's_sign": {"agree": 2, "disagree": 0}, "on_each_pair's_order": {"agree": 0, "disagree": 1}}, "HSE06-D3(BJ) against r²SCAN+rVV10": {"on_each_member's_sign": {"agree": 2, "disagree": 0}, "on_each_pair's_order": {"agree": 1, "disagree": 0}, "mean_difference": 0.155, "mean_absolute_difference_as_percent_of_the_mean_size": 17.9, "mean_absolute_difference_in_changes_between_members_as_percent_of_their_mean_size": 20.0}, "rev-vdW-DF2 against r²SCAN+rVV10": {"on_each_member's_sign": {"agree": 2, "disagree": 0}, "on_each_pair's_order": {"agree": 0, "disagree": 0, "too_close_to_tell": 1}, "mean_difference": 0.025, "mean_absolute_difference_as_percent_of_the_mean_size": 2.9, "mean_absolute_difference_in_changes_between_members_as_percent_of_their_mean_size": 60.0}, "ωB97M-V against r²SCAN+rVV10": {"on_each_member's_sign": {"agree": 2, "disagree": 0}, "on_each_pair's_order": {"agree": 1, "disagree": 0}, "mean_difference": 0.075, "mean_absolute_difference_as_percent_of_the_mean_size": 8.7, "mean_absolute_difference_in_changes_between_members_as_percent_of_their_mean_size": 20.0}, "CCSD(T) on a cluster against r²SCAN+rVV10": {"on_each_member's_sign": {"agree": 2, "disagree": 0}, "on_each_pair's_order": {"agree": 0, "disagree": 0, "too_close_to_tell": 1}, "mean_difference": 0.12, "mean_absolute_difference_as_percent_of_the_mean_size": 13.9, "mean_absolute_difference_in_changes_between_members_as_percent_of_their_mean_size": 40.0}, "RPBE against r²SCAN+rVV10": {"on_each_member's_sign": {"agree": 2, "disagree": 0}, "on_each_pair's_order": {"agree": 0, "disagree": 1}, "mean_difference": 0.25, "mean_absolute_difference_as_percent_of_the_mean_size": 28.9, "mean_absolute_difference_in_changes_between_members_as_percent_of_their_mean_size": 320.0}}}, {"quantity": "the largest rise on the whole way from the reactants to the products, any desorption included, in eV", "methods_and_checks": ["Plane-wave PAW DFT on slabs in the DFT code, with no zero-point terms. A learned potential proposed the structures, r²SCAN+rVV10 converged them, and any other method is a single point on those. This sort of step missed our check against measurements. Against 4 measured apparent activation energies, of silanes with silica's OH and of water with Al–CH₃, with zero-point terms added, r²SCAN+rVV10 was off by 0.27 eV on average (31% of their mean size), and too low in 2. On the same structures the error was 0.26 eV (30%) in HSE06-D3(BJ), 0.28 eV (33%) in rev-vdW-DF2, 0.48 eV (56%) in RPBE. Of 5 differences over 0.3 eV between those cases, r²SCAN+rVV10 had the right sign in 3, and was off by 0.45 eV (55%) on average. One reference was measured in supercritical CO₂, and one is our slope through two measured rates. No barrier of a metal precursor, or on a nitride, was checked. As a rough test of energies, one molecule's ligand exchanges in r²SCAN+rVV10 released this share of a whole cycle's measured heat, which includes the film's condensation: 72% for Al₂O₃. RPBE has no dispersion term, so can put a state that dispersion binds, as it does a large adsorbed molecule, far too high. The methods' agreement is therefore also counted without it. A value “on a cluster” is a hybrid's on the slab, corrected to the named method on a cluster that is cut from it, and so isn't independent of that hybrid's."], "members": [{"member": "SiH(NMe₂)₃", "note": "Its own record lists a doubt.", "r²SCAN+rVV10": 0.84, "CCSD(T) on a cluster": 0.97, "HSE06-D3(BJ)": 1.0, "rev-vdW-DF2": 0.88, "RPBE": 1.17, "ωB97M-V": 0.92}, {"member": "SiMe₂(NMe₂)₂", "note": "Its own record lists a doubt.", "r²SCAN+rVV10": 0.89, "CCSD(T) on a cluster": 1.0, "HSE06-D3(BJ)": 1.04, "rev-vdW-DF2": 0.9, "RPBE": 1.06, "ωB97M-V": 0.96}], "agreement": {"margin": 0.03, "all methods but CCSD(T) on a cluster and RPBE": {"on_each_member's_sign": {"agree": 2, "disagree": 0}, "on_each_pair's_order": {"agree": 0, "disagree": 0, "too_close_to_tell": 1}}, "all methods": {"on_each_member's_sign": {"agree": 2, "disagree": 0}, "on_each_pair's_order": {"agree": 0, "disagree": 1}}, "HSE06-D3(BJ) against r²SCAN+rVV10": {"on_each_member's_sign": {"agree": 2, "disagree": 0}, "on_each_pair's_order": {"agree": 1, "disagree": 0}, "mean_difference": 0.155, "mean_absolute_difference_as_percent_of_the_mean_size": 17.9, "mean_absolute_difference_in_changes_between_members_as_percent_of_their_mean_size": 20.0}, "rev-vdW-DF2 against r²SCAN+rVV10": {"on_each_member's_sign": {"agree": 2, "disagree": 0}, "on_each_pair's_order": {"agree": 0, "disagree": 0, "too_close_to_tell": 1}, "mean_difference": 0.025, "mean_absolute_difference_as_percent_of_the_mean_size": 2.9, "mean_absolute_difference_in_changes_between_members_as_percent_of_their_mean_size": 60.0}, "ωB97M-V against r²SCAN+rVV10": {"on_each_member's_sign": {"agree": 2, "disagree": 0}, "on_each_pair's_order": {"agree": 1, "disagree": 0}, "mean_difference": 0.075, "mean_absolute_difference_as_percent_of_the_mean_size": 8.7, "mean_absolute_difference_in_changes_between_members_as_percent_of_their_mean_size": 20.0}, "CCSD(T) on a cluster against r²SCAN+rVV10": {"on_each_member's_sign": {"agree": 2, "disagree": 0}, "on_each_pair's_order": {"agree": 0, "disagree": 0, "too_close_to_tell": 1}, "mean_difference": 0.12, "mean_absolute_difference_as_percent_of_the_mean_size": 13.9, "mean_absolute_difference_in_changes_between_members_as_percent_of_their_mean_size": 40.0}, "RPBE against r²SCAN+rVV10": {"on_each_member's_sign": {"agree": 2, "disagree": 0}, "on_each_pair's_order": {"agree": 0, "disagree": 1}, "mean_difference": 0.25, "mean_absolute_difference_as_percent_of_the_mean_size": 28.9, "mean_absolute_difference_in_changes_between_members_as_percent_of_their_mean_size": 320.0}}}, {"quantity": "the saddle's energy from the gas, in eV", "methods_and_checks": ["Plane-wave PAW DFT on slabs in the DFT code, with no zero-point terms. A learned potential proposed the structures, r²SCAN+rVV10 converged them, and any other method is a single point on those. This sort of step missed our check against measurements. Against 4 measured apparent activation energies, of silanes with silica's OH and of water with Al–CH₃, with zero-point terms added, r²SCAN+rVV10 was off by 0.27 eV on average (31% of their mean size), and too low in 2. On the same structures the error was 0.26 eV (30%) in HSE06-D3(BJ), 0.28 eV (33%) in rev-vdW-DF2, 0.48 eV (56%) in RPBE. Of 5 differences over 0.3 eV between those cases, r²SCAN+rVV10 had the right sign in 3, and was off by 0.45 eV (55%) on average. One reference was measured in supercritical CO₂, and one is our slope through two measured rates. No barrier of a metal precursor, or on a nitride, was checked. As a rough test of energies, one molecule's ligand exchanges in r²SCAN+rVV10 released this share of a whole cycle's measured heat, which includes the film's condensation: 72% for Al₂O₃. RPBE has no dispersion term, so can put a state that dispersion binds, as it does a large adsorbed molecule, far too high. The methods' agreement is therefore also counted without it. A value “on a cluster” is a hybrid's on the slab, corrected to the named method on a cluster that is cut from it, and so isn't independent of that hybrid's."], "members": [{"member": "SiH(NMe₂)₃", "note": "Its own record lists a doubt.", "r²SCAN+rVV10": 0.04, "CCSD(T) on a cluster": 0.26, "HSE06-D3(BJ)": 0.26, "rev-vdW-DF2": 0.17, "RPBE": 1.01, "ωB97M-V": 0.22}, {"member": "SiMe₂(NMe₂)₂", "note": "Its own record lists a doubt.", "r²SCAN+rVV10": 0.14, "CCSD(T) on a cluster": 0.31, "HSE06-D3(BJ)": 0.29, "rev-vdW-DF2": 0.2, "RPBE": 0.71, "ωB97M-V": 0.27}], "agreement": {"margin": 0.03, "all methods but CCSD(T) on a cluster and RPBE": {"on_each_member's_sign": {"agree": 2, "disagree": 0}, "on_each_pair's_order": {"agree": 0, "disagree": 0, "too_close_to_tell": 1}}, "all methods": {"on_each_member's_sign": {"agree": 2, "disagree": 0}, "on_each_pair's_order": {"agree": 0, "disagree": 1}}, "HSE06-D3(BJ) against r²SCAN+rVV10": {"on_each_member's_sign": {"agree": 2, "disagree": 0}, "on_each_pair's_order": {"agree": 0, "disagree": 0, "too_close_to_tell": 1}, "mean_difference": 0.185, "mean_absolute_difference_as_percent_of_the_mean_size": 205.6, "mean_absolute_difference_in_changes_between_members_as_percent_of_their_mean_size": 70.0}, "rev-vdW-DF2 against r²SCAN+rVV10": {"on_each_member's_sign": {"agree": 2, "disagree": 0}, "on_each_pair's_order": {"agree": 0, "disagree": 0, "too_close_to_tell": 1}, "mean_difference": 0.095, "mean_absolute_difference_as_percent_of_the_mean_size": 105.6, "mean_absolute_difference_in_changes_between_members_as_percent_of_their_mean_size": 70.0}, "ωB97M-V against r²SCAN+rVV10": {"on_each_member's_sign": {"agree": 2, "disagree": 0}, "on_each_pair's_order": {"agree": 1, "disagree": 0}, "mean_difference": 0.155, "mean_absolute_difference_as_percent_of_the_mean_size": 172.2, "mean_absolute_difference_in_changes_between_members_as_percent_of_their_mean_size": 50.0}, "CCSD(T) on a cluster against r²SCAN+rVV10": {"on_each_member's_sign": {"agree": 2, "disagree": 0}, "on_each_pair's_order": {"agree": 1, "disagree": 0}, "mean_difference": 0.195, "mean_absolute_difference_as_percent_of_the_mean_size": 216.7, "mean_absolute_difference_in_changes_between_members_as_percent_of_their_mean_size": 50.0}, "RPBE against r²SCAN+rVV10": {"on_each_member's_sign": {"agree": 2, "disagree": 0}, "on_each_pair's_order": {"agree": 0, "disagree": 1}, "mean_difference": 0.77, "mean_absolute_difference_as_percent_of_the_mean_size": 855.6, "mean_absolute_difference_in_changes_between_members_as_percent_of_their_mean_size": 400.0}}}, {"quantity": "the adsorption energy, in eV", "methods_and_checks": ["Plane-wave PAW DFT on slabs in the DFT code, with no zero-point terms. A learned potential proposed the structures, r²SCAN+rVV10 converged them, and any other method is a single point on those. This sort of step missed our check against measurements. Against 4 measured apparent activation energies, of silanes with silica's OH and of water with Al–CH₃, with zero-point terms added, r²SCAN+rVV10 was off by 0.27 eV on average (31% of their mean size), and too low in 2. On the same structures the error was 0.26 eV (30%) in HSE06-D3(BJ), 0.28 eV (33%) in rev-vdW-DF2, 0.48 eV (56%) in RPBE. Of 5 differences over 0.3 eV between those cases, r²SCAN+rVV10 had the right sign in 3, and was off by 0.45 eV (55%) on average. One reference was measured in supercritical CO₂, and one is our slope through two measured rates. No barrier of a metal precursor, or on a nitride, was checked. As a rough test of energies, one molecule's ligand exchanges in r²SCAN+rVV10 released this share of a whole cycle's measured heat, which includes the film's condensation: 72% for Al₂O₃. RPBE has no dispersion term, so can put a state that dispersion binds, as it does a large adsorbed molecule, far too high. The methods' agreement is therefore also counted without it. A value “on a cluster” is a hybrid's on the slab, corrected to the named method on a cluster that is cut from it, and so isn't independent of that hybrid's."], "members": [{"member": "SiH(NMe₂)₃", "note": "Its own record lists a doubt.", "r²SCAN+rVV10": -0.8, "CCSD(T) on a cluster": -0.71, "HSE06-D3(BJ)": -0.74, "rev-vdW-DF2": -0.71, "RPBE": -0.16, "ωB97M-V": -0.7}, {"member": "SiMe₂(NMe₂)₂", "note": "Its own record lists a doubt.", "r²SCAN+rVV10": -0.76, "CCSD(T) on a cluster": -0.69, "HSE06-D3(BJ)": -0.75, "rev-vdW-DF2": -0.69, "RPBE": -0.36, "ωB97M-V": -0.69}], "agreement": {"margin": 0.03, "all methods but CCSD(T) on a cluster and RPBE": {"on_each_member's_sign": {"agree": 2, "disagree": 0}, "on_each_pair's_order": {"agree": 0, "disagree": 0, "too_close_to_tell": 1}}, "all methods": {"on_each_member's_sign": {"agree": 2, "disagree": 0}, "on_each_pair's_order": {"agree": 0, "disagree": 1}}, "HSE06-D3(BJ) against r²SCAN+rVV10": {"on_each_member's_sign": {"agree": 2, "disagree": 0}, "on_each_pair's_order": {"agree": 0, "disagree": 0, "too_close_to_tell": 1}, "mean_difference": 0.035, "mean_absolute_difference_as_percent_of_the_mean_size": 4.5, "mean_absolute_difference_in_changes_between_members_as_percent_of_their_mean_size": 125.0}, "rev-vdW-DF2 against r²SCAN+rVV10": {"on_each_member's_sign": {"agree": 2, "disagree": 0}, "on_each_pair's_order": {"agree": 0, "disagree": 0, "too_close_to_tell": 1}, "mean_difference": 0.08, "mean_absolute_difference_as_percent_of_the_mean_size": 10.3, "mean_absolute_difference_in_changes_between_members_as_percent_of_their_mean_size": 50.0}, "ωB97M-V against r²SCAN+rVV10": {"on_each_member's_sign": {"agree": 2, "disagree": 0}, "on_each_pair's_order": {"agree": 0, "disagree": 0, "too_close_to_tell": 1}, "mean_difference": 0.085, "mean_absolute_difference_as_percent_of_the_mean_size": 10.9, "mean_absolute_difference_in_changes_between_members_as_percent_of_their_mean_size": 75.0}, "CCSD(T) on a cluster against r²SCAN+rVV10": {"on_each_member's_sign": {"agree": 2, "disagree": 0}, "on_each_pair's_order": {"agree": 0, "disagree": 0, "too_close_to_tell": 1}, "mean_difference": 0.08, "mean_absolute_difference_as_percent_of_the_mean_size": 10.3, "mean_absolute_difference_in_changes_between_members_as_percent_of_their_mean_size": 50.0}, "RPBE against r²SCAN+rVV10": {"on_each_member's_sign": {"agree": 2, "disagree": 0}, "on_each_pair's_order": {"agree": 0, "disagree": 1}, "mean_difference": 0.52, "mean_absolute_difference_as_percent_of_the_mean_size": 66.7, "mean_absolute_difference_in_changes_between_members_as_percent_of_their_mean_size": 600.0}}}, {"quantity": "the reaction energy, in eV", "methods_and_checks": ["Plane-wave PAW DFT on slabs in the DFT code, with no zero-point terms. A learned potential proposed the structures, r²SCAN+rVV10 converged them, and any other method is a single point on those. This sort of step missed our check against measurements. Against 4 measured apparent activation energies, of silanes with silica's OH and of water with Al–CH₃, with zero-point terms added, r²SCAN+rVV10 was off by 0.27 eV on average (31% of their mean size), and too low in 2. On the same structures the error was 0.26 eV (30%) in HSE06-D3(BJ), 0.28 eV (33%) in rev-vdW-DF2, 0.48 eV (56%) in RPBE. Of 5 differences over 0.3 eV between those cases, r²SCAN+rVV10 had the right sign in 3, and was off by 0.45 eV (55%) on average. One reference was measured in supercritical CO₂, and one is our slope through two measured rates. No barrier of a metal precursor, or on a nitride, was checked. As a rough test of energies, one molecule's ligand exchanges in r²SCAN+rVV10 released this share of a whole cycle's measured heat, which includes the film's condensation: 72% for Al₂O₃. RPBE has no dispersion term, so can put a state that dispersion binds, as it does a large adsorbed molecule, far too high. The methods' agreement is therefore also counted without it. A value “on a cluster” is a hybrid's on the slab, corrected to the named method on a cluster that is cut from it, and so isn't independent of that hybrid's."], "members": [{"member": "SiH(NMe₂)₃", "note": "Its own record lists a doubt.", "r²SCAN+rVV10": -0.52, "HSE06-D3(BJ)": -0.47, "rev-vdW-DF2": -0.42, "RPBE": -0.77, "ωB97M-V": -0.5}, {"member": "SiMe₂(NMe₂)₂", "note": "Its own record lists a doubt.", "r²SCAN+rVV10": -0.47, "HSE06-D3(BJ)": -0.43, "rev-vdW-DF2": -0.39, "RPBE": -0.76, "ωB97M-V": -0.47}], "agreement": {"margin": 0.03, "all methods but RPBE": {"on_each_member's_sign": {"agree": 2, "disagree": 0}, "on_each_pair's_order": {"agree": 0, "disagree": 0, "too_close_to_tell": 1}}, "all methods": {"on_each_member's_sign": {"agree": 2, "disagree": 0}, "on_each_pair's_order": {"agree": 0, "disagree": 0, "too_close_to_tell": 1}}, "HSE06-D3(BJ) against r²SCAN+rVV10": {"on_each_member's_sign": {"agree": 2, "disagree": 0}, "on_each_pair's_order": {"agree": 1, "disagree": 0}, "mean_difference": 0.045, "mean_absolute_difference_as_percent_of_the_mean_size": 9.1, "mean_absolute_difference_in_changes_between_members_as_percent_of_their_mean_size": 20.0}, "rev-vdW-DF2 against r²SCAN+rVV10": {"on_each_member's_sign": {"agree": 2, "disagree": 0}, "on_each_pair's_order": {"agree": 0, "disagree": 0, "too_close_to_tell": 1}, "mean_difference": 0.09, "mean_absolute_difference_as_percent_of_the_mean_size": 18.2, "mean_absolute_difference_in_changes_between_members_as_percent_of_their_mean_size": 40.0}, "ωB97M-V against r²SCAN+rVV10": {"on_each_member's_sign": {"agree": 2, "disagree": 0}, "on_each_pair's_order": {"agree": 0, "disagree": 0, "too_close_to_tell": 1}, "mean_difference": 0.01, "mean_absolute_difference_as_percent_of_the_mean_size": 2.0, "mean_absolute_difference_in_changes_between_members_as_percent_of_their_mean_size": 40.0}, "RPBE against r²SCAN+rVV10": {"on_each_member's_sign": {"agree": 2, "disagree": 0}, "on_each_pair's_order": {"agree": 0, "disagree": 0, "too_close_to_tell": 1}, "mean_difference": -0.27, "mean_absolute_difference_as_percent_of_the_mean_size": 54.5, "mean_absolute_difference_in_changes_between_members_as_percent_of_their_mean_size": 80.0}}}]}